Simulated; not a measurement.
{"formula": "Cs2GaBSe4", "space_group": "C2", "property": "effective masses", "method": {"name": "r²SCAN+rVV10 without spin–orbit coupling or phonons, as the bare bands' conductivity masses, averaged over each edge's carriers at 300 K", "program": "The DFT code and BoltzTraP2 26.3.1", "known_error": "In our tests against HSE06 with spin–orbit coupling, r²SCAN's mean masses were 8% off for the electrons of 12 semiconductors and 13% off for the holes of nine, which were mostly too light."}, "notes": ["A carrier's mass is the harmonic mean over directions.", "The distance to the next band is the least at one k-point, among the states within 0.1 eV of the edge.", "Values are capped at 50 mₑ. A heavier mass is only rough, and the interpolation's noise can make it far too light.", "Coordinates of k are in the reciprocal axes of the conventional cell.", "The remaining notes are on the crystal's structure and ground state.", "The gap in r²SCAN+rVV10 is typically 20 to 30% too narrow, by our tests."], "values": {"electron_mass_mₑ": 0.82, "electron_masses_by_direction_mₑ": {"at 12° from the normal to the ab plane": 0.48, "at 12° from a": 0.74, "along b": 4.4}, "electron_density_of_states_mass_mₑ": 1.7, "effective_density_of_conduction_states_at_300_K_per_cm3": 5.6e+19, "conduction_bottom_at": "near k = (0.33, 0, 0.37)", "distance_to_the_next_conduction_band_eV": 0.67, "hole_mass_mₑ": 1.9, "hole_masses_by_direction_mₑ": {"at 11° from the normal to the ab plane": 1.1, "at 11° from a": 1.4, "along b": "over 50"}, "hole_density_of_states_mass_mₑ": 3.4, "effective_density_of_valence_states_at_300_K_per_cm3": 1.6e+20, "valence_top_at": "near k = (0, 0.4, 0)", "distance_to_the_next_valence_band_eV": 0.22}, "structure": {"cell": {"a": 7.351, "b": 12.436, "c": 5.966, "beta": 113.71}, "sites": [["Cs", "2a", 0, 0, 0], ["Cs", "2b", 0, 0.2834, 0.5], ["Ga", "2a", 0, 0.6426, 0], ["B", "2b", 0, 0.646, 0.5], ["Se", "4c", 0.1684, 0.7438, 0.8005], ["Se", "4c", 0.1698, 0.5465, 0.373]], "relaxed_in": "r²SCAN+rVV10", "starting_structure": "a calculated one from the Open Quantum Materials Database"}, "ground_state": {"method": "r²SCAN+rVV10", "program": "dft", "energy_above_hull_meV_per_atom": 51, "magnetic_order": "none"}, "notes_on_the_results": {"notes": ["Holes, whose edge lies at a point near k = (0, 0.4, 0): 1.13 mₑ at 11° from the normal to the ab plane, 1.40 at 11° from a and 51 along b, with a harmonic mean of 1.85. Their density-of-states mass, with all bands and valleys, is 3.43 mₑ. At the edge's own wavevector, the next band lies 0.33 eV lower. Among the states within 0.1 eV of the edge, that vertical distance falls to about 0.22 eV."]}, "run_times": {"this_property": ["r²SCAN+rVV10 single point with band energies, 5 runs (8 atoms, 36 k-points): from 11 s (bands at 69 k-points) to 38 s (bands at 293 k-points) on 16 vCPUs (Intel Xeon), summing to 2.1 min.", "r²SCAN+rVV10 single point with band energies (8 atoms, 36 k-points, bands at 1 k-point): 5 s on 4 vCPUs (AMD EPYC).", "BoltzTraP2, band interpolation and Boltzmann transport (8 atoms, 4 bands, 579 irreducible k-points): 8 s on 4 vCPUs (AMD EPYC).", "Together these used 34 vCPU-minutes."]}}